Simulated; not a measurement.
{"defect": "a vacancy of N", "passivant": "H", "place": "1.8 Å into the h-BN from interface 1, monolayer MoS₂ under h-BN", "stack": "h-BN on monolayer MoS₂", "series": ["the passivants of one N vacancy (at N179, a vacancy of N) in a stack of h-BN on monolayer MoS₂, by the passivant"], "model": "The clean cell has 330 atoms and is 11.4 × 19.8 Å in the plane. It repeats 6 Å of monolayer MoS₂ and 10 Å of h-BN, with no vacuum. The periodic stack alternates unstrained monolayer MoS₂ with three layers of h-BN, which are turned to fit its cell and compressed by about 0.3%. No bond crosses the van der Waals gaps. Its atoms and its period were relaxed in r²SCAN+rVV10, from one relative shift of the layers.", "method": "Plane-wave PAW DFT in our DFT code, with waves that fade out about a cutoff of 510 eV and end at 561, the one k-point (¼, ¼, ¼) and 0.01 eV of Gaussian smearing. The meta-GGA r²SCAN and the screened hybrid HSE06 each relaxed all the atoms, at a fixed lattice. In this stack r²SCAN has rVV10 and HSE06 has D3(BJ), and the others have no dispersion. In the model that corrects for periodic images, the sheet has its bulk crystal's permittivities over one layer's spacing, and a further 0.6 Å of vacuum, with smoothed edges, parts it from the insulator on each side. That width was fitted to the far atoms' potentials in 58 charged states of such stacks with glasses, and in five with h-BN. The learned potential PET-MAD, which knows no charge, relaxed 66 starts of the bare defect and 86 with the passivant, and proposed their forms. Rough neutral single points, and then the relaxed states' orbitals, suggested which charges could be stable with the Fermi level between about -0.4 and 3.7 eV on HSE06's scale below. No charge past ±4 was tried, nor past ±2 in a cell that differs from the clean one only by an O atom or an added H. r²SCAN relaxed the likeliest forms, and any that were built by rule, with the charge +1 or 0 when bare and +2, +1 or 0 with the passivant. In each charge that the bare defect or the passivated one held, it also relaxed any new form among the lowest two that another learned potential found from those forms and 32 or more distortions. For the bare and the passivated defect that search had two rounds, whose starts and forms are counted together, repeats included. The second had more and other distortions, and handed up to twice as many forms to r²SCAN. HSE06 relaxed the lowest of them, and further starts. Each charge's lowest state was then solved again with a free spin and a search for lower electronic states. A charge counts only if it stays at the defect, and its periodic images are removed by this study's own solution of Komsa and Pasquarello's model for layered dielectrics. The single points are only of the charges that HSE06 holds. So small a cell can't show a shallow level. A layer's band edges are calculated apart, in the same functional on a k-mesh, and lined up by the potential at its inner atoms. They are the bulk material's, and lack a thin layer's confinement, though a monolayer's are those of the lone sheet. A crystal's have r²SCAN's shift from spin–orbit coupling, which nothing else has, and a glass's lie in the tails of its bands. No energy has vibrations or temperature.", "known_errors": "Against 10 measured activation energies of H₂'s reaction with dangling bonds and of the H's loss, with zero-point terms, HSE06 was 0.35 eV off on average (16% of their size). That missed our marks, but beat predicting no change between like cases. The others' mean misses were: HISS 0.36 eV (17%), r²SCAN 0.39 eV (18%). At the Si and Ge of a channel, its barriers counted from H₂ in the gas were on average 0.33 eV too low (21%), and its energies to free an H atom 0.48 eV too high (18%). Some of the measured barriers count from H₂ dissolved in the oxide, which could move that first error by 0.1 eV (6%) either way. Those are all in Si, SiGe, SiC or SiO₂, and no other material's, passivant's or step's energy was checked. r²SCAN's anharmonic X–H stretches were on average 2.6% from 12 measured ones, some of them on free surfaces. That failed our check, as it did no better between like cases than predicting no change. Against 10 measured levels of dangling bonds at Si and SiC under SiO₂, HSE06 was 0.58 eV off on average (28% of the gap). That failed our check, as it did no better between like cases than predicting no change. On Si its +1/0 levels were on average 0.31 eV too low (28%), and its 0/−1 levels 0.13 eV too high (12%). On SiC those of a C adatom over a second-layer C, which may not be the measured centre, were 2.01 eV too high (62%). Against 46 measured levels of main-group defects in bulk crystals, placed in the middle of such stacks' channels, HSE06 gave a value for 43, and was 0.13 eV off on average (7% of the gap). That missed our marks, but beat predicting no change between like cases. Against 24 measured levels of transition metals placed likewise, HSE06 was 0.18 eV off on average (13% of the gap). That passed our check. Against 9 measured levels in insulators, which are less surely assigned, HSE06 gave a value for 7, and was 0.54 eV off on average (8% of the insulator's calculated gap), mostly too low. That missed our marks, but beat predicting no change between like cases. Against 36 measured valence offsets at insulators, HSE06 was 0.73 eV off on average (36% of their size), mostly too low. That missed our marks, but beat predicting no change between like cases. HSE06's isotropic hyperfine couplings were a median of 22% from 9 measured ones. That missed our marks, but beat predicting no change between like cases. A 4×4 k-mesh moved r²SCAN's formation energies of seven defects by up to 0.03 eV (about 1%) in a stack on Si that is 12 Å wide, and a Si vacancy's by 0.18 eV (about 5%) in one of 11 Å. The search for forms had one round unless the method says two, and it can miss a lower one, above all in a glass. After one round, a harder search put some charge over 0.1 eV lower in r²SCAN in 18 of 70 random defects, by 0.55 eV on average (19% of those formation energies) and up to 1.3. After two, a third round did so in 8 of 50 others, by 0.47 eV on average (23% of those formation energies) and up to 1.0. A state with fewer than two unpaired electrons had our DFT code's light search for lower electronic states, and its standard one lowered none of 180 such states. In 139 defects, VASP's r²SCAN levels on the same structures differed by 0.02 eV on average (0.8% of the first layer's HSE06 gap). In 73 cases drawn at random, a wider search from another seed found a passivated form over 0.1 eV lower in r²SCAN for 21, by up to 3.44 eV (74% of its binding energy). In 69 cases, VASP's r²SCAN binding energy on the same structures differed by 0.03 eV on average (0.5%).", "notes": ["The lone interstitial: In HSE06's charge +1 it brings the new bond N254–H331.", "Bare: In HSE06's charge +1 the whole sheet has slid along the film, as only so small a cell allows. That is in its energy.", "Bare: None of the other charges that were tried gave HSE06 a deep level in that range. This cell can't show a shallow level.", "Bare: The defect may have further levels in its own layer's wider gap, since a charge whose orbital lies in the bands of monolayer MoS₂ can't be kept on it here.", "With the passivant: In HSE06 these atoms have left their sites in the clean stack, by up to 1.7 Å: in charge 0, H331. The energies and levels of such a charge include that rearrangement.", "With the passivant: In HSE06's charge +2, +1 and 0 the whole sheet has slid along the film, as only so small a cell allows. That is in its energy.", "With the passivant: The defect may have further levels in its own layer's wider gap, since a charge whose orbital lies in the bands of monolayer MoS₂ can't be kept on it here.", "With the passivant: In charge +1 it lies 0.8 Å into the h-BN from interface 1, monolayer MoS₂ under h-BN.", "With the passivant: In charge 0 it lies 0.3 Å into the h-BN from interface 1, monolayer MoS₂ under h-BN.", "Bare: In HSE06's charge +1 the atoms that have moved or rebonded reach nearly or right across the cell, so that form may need its own periodic images. "], "conventions": "Edges, levels and orbitals count from each functional's own valence edge of monolayer MoS₂, where that layer comes nearest to the bare defect, though a lone interstitial inside that layer counts from the edge at its own place. A built-in field makes that edge vary with depth, which moves any energy that changes the charge. A binding energy is what it takes to remove the passivant, and a reaction energy is negative where passivation gives energy off. An energy at an edge or at mid-gap has the Fermi level there in monolayer MoS₂, and each defect in its lowest held charge. Atoms keep their numbers in the clean stack, added ones follow those, and z runs across the layers. Each near atom is at its periodic image nearest the defect, so a bond may cross the cell's edge. An IAO charge is an atom's charge in our DFT code's intrinsic atomic orbitals.", "band_edges_eV": {"HSE06": {"monolayer MoS₂": {"valence": 0.0, "conduction": 2.12}, "h-BN": {"valence": -0.41, "conduction": 5.12}}, "HISS": {"monolayer MoS₂": {"valence": 0.0, "conduction": 2.14}, "h-BN": {"valence": -0.66, "conduction": 5.58}}, "TASK": {"monolayer MoS₂": {"valence": 0.0, "conduction": 1.76}, "h-BN": {"valence": -0.23, "conduction": 5.65}}, "r²SCAN": {"monolayer MoS₂": {"valence": 0.0, "conduction": 1.73}, "h-BN": {"valence": -0.11, "conduction": 4.62}}, "G₀W₀ from HSE06, in the bulk crystal, on HSE06's scale, with no like correction to the defect's levels": {"known_error": "G₀W₀'s edges aren't shown to be better than the hybrids'.", "h-BN": {"valence": -1.41, "conduction": 5.32}}}, "binding_energy_eV": {"against a free H atom": {"with both in charge +1": {"HSE06": 1.64, "HISS": 1.65, "r²SCAN": 1.73}, "at the valence edge": {"HSE06": 2.93, "HISS": 3.14, "r²SCAN": 2.74}, "at mid-gap": {"HSE06": 2.2, "HISS": 2.07, "r²SCAN": 2.22}, "at the conduction edge": {"HSE06": 3.26, "HISS": 3.08, "r²SCAN": 3.08}}, "against interstitial H, as found at one place 3.6 Å into the h-BN": {"at the valence edge, where HSE06 gives that the charge +1": {"HSE06": 0.0, "r²SCAN": 0.09}, "at mid-gap, where HSE06 gives that the charge +1": {"HSE06": 0.33, "r²SCAN": 0.43}, "at the conduction edge, where HSE06 gives that the charge +1": {"HSE06": 2.45, "r²SCAN": 2.16}}}, "reaction_energy_at_mid-gap_eV": {"exchanging atoms with H₂ molecules": {"HSE06": 0.07, "HISS": 0.19, "r²SCAN": 0.12}}, "effect on the gap of monolayer MoS₂": {"bare, it has the charge +1 across the gap, as a fixed charge or an ionised donor; with the passivant, it has a deep level in the gap": ["HSE06", "HISS", "TASK", "r²SCAN"]}, "lowest_held_charges_as_the_Fermi_level_rises_through_that_gap": {"bare": {"HSE06": ["+1"], "HISS": ["+1"], "TASK": ["+1"], "r²SCAN": ["+1"]}, "passivated": {"HSE06": ["+2", "0"], "HISS": ["+2", "0"], "TASK": ["+2", "0"], "r²SCAN": ["+2", "0"]}}, "charge_transition_levels_eV": {"bare": "No deep level was found.", "passivated": {"+2/+1, which are never the lowest together in HSE06": {"HSE06": 1.29, "HISS": 1.49, "TASK": 1.39, "r²SCAN": 1.02}, "+2/0": {"HSE06": 0.89, "HISS": 1.1, "TASK": 0.87, "r²SCAN": 0.7}, "+1/0, which are never the lowest together in HSE06": {"HSE06": 0.5, "HISS": 0.71, "TASK": 0.35, "r²SCAN": 0.37}}}, "agreement_of_the_functionals": {"spread_of_the_binding_energy_at_mid-gap": "0.15 eV, or 7% of HSE06's binding energy", "all_give_the_reaction_with_the_elements_one_sign": true}, "bare_at_mid-gap_in_HSE06": [{"charge": "+1", "net_spin_moment_mu_B": 0, "atoms": [{"atom": "B184", "bonds_angstrom": {"N238": 1.412, "N233": 1.413}, "bond_angles_degrees": [121.0], "iao_charge": 0.38, "iao_charge_in_the_clean_stack": 0.45}, {"atom": "B322", "bonds_angstrom": {"N319": 1.41, "N323": 1.412}, "bond_angles_degrees": [120.9], "iao_charge": 0.39, "iao_charge_in_the_clean_stack": 0.45}, {"atom": "B178", "bonds_angstrom": {"N173": 1.411, "N227": 1.414}, "bond_angles_degrees": [120.9], "iao_charge": 0.38, "iao_charge_in_the_clean_stack": 0.45}], "distances_across_the_defect_angstrom": {"B184–B178": 2.46, "B184–B322": 2.47, "B322–B178": 2.47}, "largest_move_of_a_host_atom_angstrom": {"within 5 Å": 1.32, "beyond": 1.31}, "included_correction_for_periodic_images_eV": 0.2}], "passivated_in_HSE06": [{"charge": "+2", "net_spin_moment_mu_B": 0, "atoms": [{"atom": "H331", "bonds_angstrom": {"B322": 1.419, "B184": 1.429}, "bond_angles_degrees": [132.7], "iao_charge": 0.0}], "new_bonds_angstrom": {"B178–N183": 1.62, "B184–H331": 1.43, "B322–H331": 1.42}, "largest_move_of_a_host_atom_angstrom": {"within 5 Å": 1.1, "beyond": 0.93}, "included_correction_for_periodic_images_eV": 0.76}, {"charge": "+1", "net_spin_moment_mu_B": 1, "atoms": [{"atom": "H331", "bonds_angstrom": {"B322": 1.224}, "iao_charge": 0.03}, {"atom": "B184", "bonds_angstrom": {"N233": 1.385, "N238": 1.397}, "bond_angles_degrees": [128.2], "iao_charge": 0.44, "iao_charge_in_the_clean_stack": 0.45}, {"atom": "B178", "bonds_angstrom": {"N227": 1.387, "N173": 1.398}, "bond_angles_degrees": [128.2], "iao_charge": 0.44, "iao_charge_in_the_clean_stack": 0.45}], "new_bonds_angstrom": {"B322–H331": 1.22}, "largest_move_of_a_host_atom_angstrom": {"within 5 Å": 1.1, "beyond": 1.11}, "hirshfeld_spins": {"B184": 0.27, "B178": 0.26, "B322": 0.09, "H331": 0.07}, "hyperfine_couplings_MHz": [{"atom": "H331", "isotope": "H-1", "isotropic": 166.1, "principal_values": [152.3, 157.1, 188.7]}, {"atom": "B184", "isotope": "B-11", "isotropic": 137.6, "principal_values": [119.5, 120.5, 172.8]}, {"atom": "B178", "isotope": "B-11", "isotropic": 132.9, "principal_values": [115.2, 116.1, 167.3]}, {"atom": "B322", "isotope": "B-11", "isotropic": 69.9, "principal_values": [62.1, 62.9, 84.8]}], "included_correction_for_periodic_images_eV": 0.19}, {"charge": "0", "net_spin_moment_mu_B": 0, "atoms": [{"atom": "H331", "bonds_angstrom": {"B322": 1.191}, "iao_charge": -0.01}], "new_bonds_angstrom": {"B178–B184": 2.1, "B322–H331": 1.19}, "largest_move_of_a_host_atom_angstrom": {"within 5 Å": 0.9, "beyond": 0.9}, "included_correction_for_periodic_images_eV": 0.0, "near_atoms_angstrom": {"H331": [0.0, 0.0, 0.0], "B322": [-0.79, -0.26, 0.86], "N319": [-0.97, -1.62, 1.26], "N323": [-1.76, 0.72, 1.26], "B178": [1.77, -0.47, 1.62], "B184": [1.1, 1.52, 1.6], "S77": [0.29, 1.67, -1.86], "S21": [1.17, -1.4, -1.86], "S69": [-1.92, -0.63, -1.87], "B133": [0.14, -2.5, 1.43], "N173": [1.48, -1.93, 1.56], "B328": [-1.43, 2.1, 1.44], "N238": [-0.03, 2.49, 1.55], "B310": [-3.11, 0.26, 1.4], "B304": [-2.32, -2.1, 1.39], "N227": [3.17, -0.16, 1.56], "N233": [2.39, 2.14, 1.54]}}], "hydrogen's_vibrations_in_r²SCAN": {"charge": "0", "stretches_with_only_that_bond's_atoms_moving_per_cm": [{"bond": "B322–H331", "length_angstrom": 1.194, "with_H": {"harmonic": 2564, "anharmonic_fundamental": 2456}, "with_D": {"harmonic": 1889, "anharmonic_fundamental": 1831}}], "harmonic_modes_of_its_H_with_all_other_atoms_held_per_cm": [869, 1052, 2465], "their_zero_point_energy_eV": {"H": 0.272, "D": 0.192}}, "higher_forms_with_the_passivant": {"charge +2": {"r²SCAN": [{"eV_higher": 0.31, "net_spin_moment_mu_B": 0, "new_bonds_angstrom": {"B178–H331": 1.53, "B322–H331": 1.51}}, {"eV_higher": 0.99, "net_spin_moment_mu_B": 0, "new_bonds_angstrom": {"N173–H331": 1.07}}]}, "charge +1": {"r²SCAN": [{"eV_higher": 0.03, "net_spin_moment_mu_B": 1, "new_bonds_angstrom": {"B178–H331": 1.23}}]}, "charge 0": {"HSE06": [{"eV_higher": 0.06, "net_spin_moment_mu_B": 0, "new_bonds_angstrom": {"B184–H331": 1.19}}], "r²SCAN": [{"eV_higher": 0.06, "net_spin_moment_mu_B": 0, "new_bonds_angstrom": {"B184–H331": 1.19}}, {"eV_higher": 0.1, "net_spin_moment_mu_B": 0, "new_bonds_angstrom": {"B184–H331": 1.19}}, {"eV_higher": 0.21, "net_spin_moment_mu_B": 0, "new_bonds_angstrom": {"B178–H331": 1.18, "B184–B322": 2.06}}, {"eV_higher": 0.24, "net_spin_moment_mu_B": 0, "new_bonds_angstrom": {"B178–B184": 2.08, "B322–H331": 1.18}}]}}, "run_times": ["r²SCAN relaxation in our DFT code (330 atoms): 127 s on 16 vCPUs (AMD EPYC).", "search of the defect's forms with the learned potential PET-MAD, 6 runs (329 to 331 atoms): 435 to 1,059 s each on 16 vCPUs (AMD EPYC, Intel Xeon).", "r²SCAN single point with a search for lower states in our DFT code (330 atoms): 428 s on 16 vCPUs (AMD EPYC).", "r²SCAN rough single points on the proposed forms in our DFT code, 15 runs (329 to 331 atoms): 131 to 316 s each on 16 vCPUs (AMD EPYC 9755, Intel Xeon, Intel Xeon 6975P-C, Intel Xeon Platinum 8488C).", "r²SCAN relaxation in our DFT code, 79 runs (329 to 331 atoms): 13 to 77 s each on one H100.", "relaxations with a learned potential, and not DFT, 15 runs (329 to 331 atoms): 9 to 24 s each on one shared H100.", "r²SCAN single point with a search for lower states in our DFT code, 8 runs (329 to 331 atoms): 16 to 34 s each on one H100.", "HSE06 relaxation in our DFT code (330 atoms): 251 s on 32 vCPUs (AMD EPYC).", "HSE06 single point with a search for lower states in our DFT code (330 atoms): 51 s on one H200.", "HSE06 relaxation in our DFT code, 9 runs (329 to 331 atoms): 18 to 73 s each on one H100.", "HSE06 single point with a search for lower states in our DFT code, 7 runs (329 to 331 atoms): 51 to 69 s each on one H100.", "HISS single point with a search for lower states in our DFT code, 5 runs (329 to 330 atoms): 80 to 100 s each on one H100.", "TASK single point with a search for lower states in our DFT code, 4 runs (329 to 330 atoms): 18 to 31 s each on one H100.", "TASK single point with a search for lower states in our DFT code (330 atoms): 437 s on 16 vCPUs (AMD EPYC).", "r²SCAN displacements of hydrogen in our DFT code (330 atoms): 900 s on 16 vCPUs (AMD EPYC 9755)."]}